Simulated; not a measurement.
{"material": "ZrO2 with Gd on 6.25% of the cation sites and compensating vacancies on 1.56% of the O sites, as a (111) film at +1% biaxial strain", "wanted": "its permittivity, stiffness and piezoelectric constants", "series": ["Fluorite oxides with 2 Gd on cation sites and 1 anion vacancy, in a cell of 32 formula units, as a (111) film at +1% strain: the host changes", "ZrO2 with 2 X on cation sites and 1 anion vacancy, in a cell of 32 formula units, as a (111) film at +1% strain: the element X changes", "ZrO2 with 2 Gd on cation sites and 1 anion vacancy, in a cell of 32 formula units, as a (111) film: the strain changes"], "method": "Plane-wave PAW DFT in our DFT code, at 0 K, in a neutral periodic cell of 32 formula units, Zr30Gd2O63, with a smooth cutoff centred at 570 eV (510 in HSE06). Structures were searched with the learned potential PET-MAD, and relaxed on the forces of r²SCAN+rVV10. The cations are in one fixed quasi-random arrangement. Vacancies and guest anions are on the lowest sites that a search of each stress-free phase found. The search for the tetragonal phase leans against forms in which Hf and Zr lose their eighth bond, so such a form can lie lower. The film is a bulk cell with no surfaces, whose plane is held at this strain from the same composition's stress-free polar phase (positive is tensile). It can stretch and shear out of that plane. The other phases are clamped to that plane, each in the lowest of the orientations that fit it best. One that wasn't found may last in an orientation that fits less well. The 4f shell of Gd is held in the core. Values in r²SCAN, PBEsol and LDA are each relaxed again in that functional, on its own lattice. Gaps are between the last filled and the first empty level on four k-points that include Γ, after a search for lower electronic states, and HSE06's are on the r²SCAN+rVV10 structures. Optical permittivities and Born charges are by perturbation theory, on k-points that our DFT code refines. The ions' harmonic response, the stiffness and the Berry phases are by finite differences on the k-point (¼, ¼, ¼).", "definitions": "Permittivities are relative and at fixed strain, stiffnesses are at fixed field, and piezoelectric constants are the proper ones. All are those of one domain, with no part from moving walls, hopping defects or a change of phase. Axes 1, 2 and 3 are x, y and z, which lie along or near each cell's a, b and c. In the polar phase a is the long axis, and c points along the polarisation as counted from the fluorite structure. The tetragonal phase has a cell like the fluorite's, and its fourfold axis is that of its largest shift, which is usually a. d33f is along the normal of the film, with the plane across it clamped. A mean is a third of the trace. Stiffnesses are the slopes of the stress in the strained state, and C13 is that of σ3. The effective polar frequency is that at which one vibration with all the Born charges' strength would give the ions' part of the permittivity. The shifts are means along axis 3, for a field or a strain along it, and linearity is tested only there. Coordinations are Hoppe's effective ones.", "known_errors": ["Mean errors of r²SCAN+rVV10 against measurements at room temperature, with marks that were set beforehand: monoclinic and polar fluorites' static permittivity, 17% on 4 values (mark 25%); bulk yttria-stabilised zirconia's static permittivity, 21% on 4 values (mark 20%) and 44% on 1 change with doping, which misses; doped tetragonal and cubic films' static permittivity, 41% on 6 values (mark 25%), which misses; yttria-stabilised zirconia's optical permittivity, 9% on 1 value (mark 10%).", "For HfO2 and its alloys alone, the sizes were off by these amounts: static permittivity −31 to +145% (8 values).", "For ZrO2 and its alloys alone, the sizes were off by these amounts: static permittivity −11 to +27% (6 values); optical permittivity +9% (1 value).", "Laboratories differ by up to about half on these permittivities. Stiffnesses, piezoelectric constants, strained films and uncompensated vacancies weren't checked against measurements.", "Against denser k-meshes, in one or two doped cells, the semilocal permittivities, stiffnesses and e33 moved by 0.2% at most, and the shears' e by under 2%, but the one k-point splits tetragonal HfO2's two equal principal values by up to 6%.", "In 16 polar cells VASP, along our DFT code's patterns of shifts, differed on average by 2.9% in the ions' part of ε33, 3.7% in e33 and 0.6% in C33.", "In 3 doped hafnias, the standard deviation between two or three quasi-random arrangements was 0 to 2% in the monoclinic phase's mean static permittivity, 1 to 5% in the polar one's, 18 to 39% in the tetragonal one's and 7 to 43% in e33.", "In 5 doped zirconias, the standard deviation between two or three quasi-random arrangements was 0 to 1% in the monoclinic phase's mean static permittivity, 1 to 10% in the polar one's, 2 to 7% in the tetragonal one's and 3 to 32% in e33."], "doubts": ["Some of these results are doubtful; see the notes after them."], "phases": {"polar orthorhombic (Pca2₁)": {"mean_static_permittivity": {"r²SCAN+rVV10": 28.3, "r²SCAN": 28.9, "PBEsol": 29.4, "LDA": 29.6}, "static_permittivity_normal_to_the_film": {"r²SCAN+rVV10": 27.3, "r²SCAN": 27.8, "PBEsol": 28.3, "LDA": 29.1}, "static_permittivity_11_22_33": {"r²SCAN+rVV10": [22.0, 28.4, 34.5], "r²SCAN": [22.4, 29.7, 34.7], "PBEsol": [23.3, 30.4, 34.5], "LDA": [22.1, 28.4, 38.3]}, "mean_optical_permittivity": {"r²SCAN+rVV10": 4.97, "r²SCAN": 4.95, "PBEsol": 5.42, "LDA": 5.41}, "e33_C_per_m2": {"r²SCAN+rVV10": -0.86, "r²SCAN": -0.74, "PBEsol": -0.79, "LDA": -0.64}, "e31_C_per_m2": {"r²SCAN+rVV10": -1.05, "r²SCAN": -1.5, "PBEsol": -0.98, "LDA": 0.36}, "e32_C_per_m2": {"r²SCAN+rVV10": -1.69, "r²SCAN": -1.67, "PBEsol": -1.52, "LDA": -1.45}, "e15_C_per_m2": {"r²SCAN+rVV10": -0.06, "r²SCAN": -0.13, "PBEsol": -0.07, "LDA": 0.11}, "e24_C_per_m2": {"r²SCAN+rVV10": 0.86, "r²SCAN": 0.85, "PBEsol": 0.9, "LDA": 0.97}, "d33f_pm_per_V": {"r²SCAN+rVV10": 0.25, "r²SCAN": 0.06, "PBEsol": 0.45, "LDA": 2.51}, "C11_C22_C33_GPa": {"r²SCAN+rVV10": [327, 371, 376], "r²SCAN": [307, 367, 374], "PBEsol": [319, 359, 363], "LDA": [340, 382, 382]}, "C23_C13_C12_GPa": {"r²SCAN+rVV10": [126, 101, 131], "r²SCAN": [124, 92, 119], "PBEsol": [124, 102, 129], "LDA": [136, 115, 149]}, "C44_C55_C66_GPa": {"r²SCAN+rVV10": [72, 67, 102], "r²SCAN": [71, 62, 97], "PBEsol": [68, 64, 98], "LDA": [70, 67, 104]}, "gap_eV": {"r²SCAN+rVV10": 3.96, "r²SCAN": 4.0, "PBEsol": 3.51, "LDA": 3.53, "HSE06": 5.05}, "lattice_constants_A": {"r²SCAN+rVV10": [5.296, 5.107, 5.15], "r²SCAN": [5.312, 5.118, 5.163], "PBEsol": [5.281, 5.095, 5.137], "LDA": [5.233, 5.061, 5.097]}, "what_explains_them_in_r²SCAN+rVV10": {"angles_deg": [90.6, 90.6, 90.7], "volume_per_cation_site_A3": 34.82, "density_g_per_cm3": 6.05, "by_element": {"Gd": {"coordination": 6.9, "bond_A": 2.331, "bader_charge_e": 2.22, "mean_born_charge_e": 4.05, "shift_against_O_pm_per_MV_per_cm": 1.62, "shift_against_O_pm_per_percent_of_strain": -1.35}, "Zr": {"coordination": 6.6, "bond_A": 2.149, "bader_charge_e": 2.69, "mean_born_charge_e": 5.35, "shift_against_O_pm_per_MV_per_cm": 1.29, "shift_against_O_pm_per_percent_of_strain": -0.75}, "O": {"coordination": 3.3, "bond_A": 2.155, "bader_charge_e": -1.35, "mean_born_charge_e": -2.67}}, "mean_stress_in_the_plane_GPa": 3.7, "anions'_mean_polar_shift_A": 0.25, "vacancies'_and_guest_anions'_sites": [{"what": "anion vacancy", "bonded_sites": ["Zr", "Zr", "Zr"], "nearest_dopant_A": 4.4}], "effective_polar_frequency_per_cm": 276, "ions'_part_of_the_permittivity_33": {"linear": 29.5, "between fields of ±1 MV/cm": 29.9}, "with_the_ions_clamped": {"e33_C_per_m2": 0.6, "C33_GPa": 411}, "ions'_part_of_e33_C_per_m2": {"linear": -1.46, "between strains of ±0.5%": -1.46}}}, "tetragonal (P4₂/nmc)": {"orientation": "It has its fourfold axis at about 55° to the film's normal.", "mean_static_permittivity": {"r²SCAN+rVV10": 50.4, "r²SCAN": 38.3, "PBEsol": 52.2, "LDA": 38.9}, "static_permittivity_normal_to_the_film": {"r²SCAN+rVV10": 32.4, "r²SCAN": 32.1, "PBEsol": 33.6, "LDA": 30.7}, "static_permittivity's_principal_values": {"r²SCAN+rVV10": [20.4, 41.1, 89.7], "r²SCAN": [20.8, 39.7, 54.3], "PBEsol": [21.8, 42.6, 92.1], "LDA": [22.2, 39.4, 55.2]}, "mean_optical_permittivity": {"r²SCAN+rVV10": 5.02, "r²SCAN": 4.97, "PBEsol": 5.48, "LDA": 5.49}, "gap_eV": {"r²SCAN+rVV10": 4.51, "r²SCAN": 4.52, "PBEsol": 3.96, "LDA": 3.94, "HSE06": 5.64}, "lattice_constants_A": {"r²SCAN+rVV10": [5.227, 5.117, 5.128], "r²SCAN": [5.247, 5.137, 5.13], "PBEsol": [5.206, 5.105, 5.115], "LDA": [5.148, 5.066, 5.08]}, "share_of_Hf_and_Zr_with_eight_bonds_of_those_that_vacancies_allow": {"r²SCAN+rVV10": 0.95, "r²SCAN": 0.57, "PBEsol": 0.91, "LDA": 0.99}, "what_explains_them_in_r²SCAN+rVV10": {"angles_deg": [90.8, 91.7, 91.4], "volume_per_cation_site_A3": 34.25, "density_g_per_cm3": 6.149, "by_element": {"Gd": {"coordination": 7.7, "bond_A": 2.35, "bader_charge_e": 2.22, "mean_born_charge_e": 4.06, "shift_against_O_pm_per_MV_per_cm": 1.38}, "Zr": {"coordination": 6.5, "bond_A": 2.153, "bader_charge_e": 2.69, "mean_born_charge_e": 5.39, "shift_against_O_pm_per_MV_per_cm": 2.34}, "O": {"coordination": 3.3, "bond_A": 2.162, "bader_charge_e": -1.35, "mean_born_charge_e": -2.7}}, "mean_stress_in_the_plane_GPa": 2.6, "anions'_mean_tetragonal_shift_along_a_b_c_A": [0.25, 0.01, 0.05], "vacancies'_and_guest_anions'_sites": [{"what": "anion vacancy", "bonded_sites": ["Zr", "Zr", "Zr", "Zr"], "nearest_dopant_A": 4.1}], "effective_polar_frequency_per_cm": 199, "ions'_part_of_the_permittivity_33": {"linear": 57.0, "between fields of ±1 MV/cm": 56.0}}}, "monoclinic (P2₁/c)": {"orientation": "It has its long axis (when stress-free) at about 55° to the film's normal, its twofold axis at about 55° to the film's normal and the normal within its obtuse angle.", "mean_static_permittivity": {"r²SCAN+rVV10": 21.1, "r²SCAN": 21.4, "PBEsol": 21.8, "LDA": 20.6}, "static_permittivity_normal_to_the_film": {"r²SCAN+rVV10": 22.1, "r²SCAN": 22.4, "PBEsol": 22.7, "LDA": 21.3}, "static_permittivity's_principal_values": {"r²SCAN+rVV10": [19.0, 21.6, 22.6], "r²SCAN": [18.9, 22.1, 23.1], "PBEsol": [19.2, 22.4, 23.7], "LDA": [18.6, 21.0, 22.2]}, "mean_optical_permittivity": {"r²SCAN+rVV10": 4.98, "r²SCAN": 4.95, "PBEsol": 5.42, "LDA": 5.41}, "gap_eV": {"r²SCAN+rVV10": 3.93, "r²SCAN": 4.04, "PBEsol": 3.55, "LDA": 3.48, "HSE06": 5.06}, "lattice_constants_A": {"r²SCAN+rVV10": [5.125, 5.33, 4.995], "r²SCAN": [5.146, 5.34, 5.006], "PBEsol": [5.114, 5.321, 4.977], "LDA": [5.063, 5.286, 4.942]}, "what_explains_them_in_r²SCAN+rVV10": {"angles_deg": [89.8, 94.5, 90.1], "volume_per_cation_site_A3": 34.0, "density_g_per_cm3": 6.195, "by_element": {"Gd": {"coordination": 6.8, "bond_A": 2.292, "bader_charge_e": 2.19, "mean_born_charge_e": 3.99, "shift_against_O_pm_per_MV_per_cm": 0.44}, "Zr": {"coordination": 6.5, "bond_A": 2.132, "bader_charge_e": 2.67, "mean_born_charge_e": 5.29, "shift_against_O_pm_per_MV_per_cm": 0.61}, "O": {"coordination": 3.3, "bond_A": 2.135, "bader_charge_e": -1.34, "mean_born_charge_e": -2.65}}, "mean_stress_in_the_plane_GPa": -4.7, "vacancies'_and_guest_anions'_sites": [{"what": "anion vacancy", "bonded_sites": ["Zr", "Zr", "Zr"], "nearest_dopant_A": 3.5}], "effective_polar_frequency_per_cm": 335, "ions'_part_of_the_permittivity_33": {"linear": 16.7, "between fields of ±1 MV/cm": 16.7}}}}, "changes": {"from": "ZrO2 with Gd on 6.25% of the cation sites and compensating vacancies on 1.56% of the O sites, as a (111) film at 0% biaxial strain", "the polar phase's static permittivity normal to the film": {"r²SCAN+rVV10": 1.4, "r²SCAN": 1.3, "PBEsol": 1.3, "LDA": 2.3, "methods_agree_on_the_sign": "yes"}, "the polar phase's e33, in C/m²": {"r²SCAN+rVV10": 0.22, "r²SCAN": 0.14, "PBEsol": 0.2, "LDA": 0.44, "methods_agree_on_the_sign": "yes"}, "the polar phase's d33 with its plane clamped, in pm/V": {"r²SCAN+rVV10": 1.37, "r²SCAN": 1.28, "PBEsol": 1.37, "LDA": 2.54, "methods_agree_on_the_sign": "yes"}, "the tetragonal phase's static permittivity normal to the film, with its fourfold axis at about 55° to the film's normal": {"r²SCAN+rVV10": -7.0, "r²SCAN": -11.1, "PBEsol": -7.6, "LDA": -3.8, "methods_agree_on_the_sign": "yes"}}, "r²SCAN+rVV10_structure_of_the_polar_phase": {"cell_A": [[10.593, -0.064, -0.052], [-0.066, 10.213, -0.052], [-0.066, -0.064, 10.3]], "fractional_positions": {"Gd": "0.9929 0.9916 0.9893; 0.7637 0.4951 0.7514", "Zr": "0.9826 0.9951 0.4965; 0.9963 0.7605 0.7354; 0.0131 0.7591 0.2467; 0.9882 0.4924 0.0030; 0.9855 0.4901 0.4991; 0.0140 0.2595 0.7485; 0.0141 0.2604 0.2476; 0.7600 0.9963 0.7455; 0.7672 0.9945 0.2475; 0.7326 0.7616 0.0031; 0.7329 0.7603 0.4982; 0.7658 0.4945 0.2488; 0.7371 0.2605 0.0027; 0.7333 0.2571 0.4965; 0.4852 0.9954 0.0020; 0.4829 0.9884 0.5031; 0.5133 0.7596 0.7558; 0.5152 0.7569 0.2527; 0.4846 0.4926 0.0022; 0.4880 0.4897 0.5006; 0.5178 0.2530 0.7519; 0.5146 0.2577 0.2488; 0.2636 0.9878 0.7504; 0.2670 0.9939 0.2557; 0.2459 0.7623 0.0159; 0.2340 0.7563 0.5025; 0.2741 0.4729 0.7408; 0.2658 0.4937 0.2561; 0.2348 0.2593 0.0050; 0.2337 0.2518 0.4969", "O": "0.8523 0.8536 0.8632; 0.8788 0.8640 0.6169; 0.8624 0.8591 0.3717; 0.8823 0.8531 0.1254; 0.9530 0.5976 0.8311; 0.8350 0.6078 0.5702; 0.9351 0.5939 0.3222; 0.8203 0.5933 0.0697; 0.8765 0.3484 0.8803; 0.8896 0.3550 0.6189; 0.8610 0.3623 0.3745; 0.8856 0.3629 0.1283; 0.9296 0.0892 0.7982; 0.8117 0.0906 0.5621; 0.9327 0.0954 0.3218; 0.8151 0.0983 0.0762; 0.6104 0.9003 0.8754; 0.6293 0.8882 0.6260; 0.6119 0.8924 0.3765; 0.6340 0.8951 0.1256; 0.6598 0.6606 0.8399; 0.5754 0.6496 0.5848; 0.6817 0.6577 0.3259; 0.5689 0.6566 0.0817; 0.6074 0.3897 0.8789; 0.6292 0.3836 0.6178; 0.6128 0.3934 0.3711; 0.6361 0.3948 0.1247; 0.6829 0.1609 0.8241; 0.5681 0.1503 0.5770; 0.6799 0.1588 0.3196; 0.5668 0.1615 0.0726; 0.3637 0.8608 0.8805; 0.3805 0.8542 0.6277; 0.3620 0.8573 0.3772; 0.3890 0.8615 0.1294; 0.3971 0.6061 0.8369; 0.3240 0.5899 0.5764; 0.4332 0.5948 0.3309; 0.3225 0.5968 0.0857; 0.3672 0.3522 0.8723; 0.3843 0.3535 0.6259; 0.3635 0.3572 0.3756; 0.3866 0.3616 0.1247; 0.4290 0.0911 0.8234; 0.3155 0.0891 0.5763; 0.4318 0.0945 0.3293; 0.3192 0.0954 0.0790; 0.1249 0.8440 0.8648; 0.1288 0.8937 0.6215; 0.1123 0.8908 0.3747; 0.1448 0.8902 0.1287; 0.0842 0.6465 0.5931; 0.1807 0.6554 0.3310; 0.0773 0.6581 0.0737; 0.1255 0.3999 0.8719; 0.1368 0.3859 0.6216; 0.1139 0.3914 0.3748; 0.1384 0.4003 0.1257; 0.1730 0.1436 0.8349; 0.0682 0.1576 0.5710; 0.1808 0.1563 0.3245; 0.0725 0.1726 0.0785"}}, "notes_on_the_results": {"doubts": ["In r²SCAN the tetragonal cell has distorted with the cell's own period, and only 57% of the Hf and Zr that could have eight bonds keep them. That can halve its permittivity. The other methods are in a less distorted form."]}, "run_times": ["one phase's search with PET-MAD, and its r²SCAN+rVV10 relaxations in our DFT code, 3 runs (95 atoms): 786 to 901 s each on 4 vCPUs (AMD EPYC).", "one phase's search with PET-MAD, and its r²SCAN+rVV10 relaxations in our DFT code, 3 runs (95 atoms): 979 to 1,128 s each on 8 vCPUs (AMD EPYC).", "one phase's r²SCAN+rVV10 relaxations in our DFT code as a clamped film, with starts and steps from PET-MAD, 3 runs (95 atoms): 287 to 673 s each on 8 vCPUs (AMD EPYC, Intel Xeon).", "r²SCAN+rVV10 relaxations and responses to fields and strains, for 3 phases, in our DFT code (95 atoms): 7,634 s on 16 vCPUs (Intel Xeon).", "the phases relaxed again in r²SCAN, in our DFT code, with steps from PET-MAD (95 atoms): 317 s on 8 vCPUs (Intel Xeon).", "r²SCAN relaxations and responses to fields and strains, for 3 phases, in our DFT code (95 atoms): 2,888 s on 16 vCPUs (AMD EPYC 9755).", "the phases relaxed again in PBEsol, in our DFT code, with steps from PET-MAD (95 atoms): 161 s on 8 vCPUs (Intel Xeon).", "PBEsol relaxations and responses to fields and strains, for 3 phases, in our DFT code (95 atoms): 2,077 s on 16 vCPUs (Intel Xeon Platinum 8488C).", "the phases relaxed again in LDA, in our DFT code, with steps from PET-MAD (95 atoms): 557 s on 8 vCPUs (Intel Xeon).", "LDA relaxations and responses to fields and strains, for 3 phases, in our DFT code (95 atoms): 2,923 s on 16 vCPUs (Intel Xeon).", "HSE06 single points in our DFT code, with a search for lower electronic states (95 atoms): 26 s on one H100."]}